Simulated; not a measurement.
{"step": "Al(C2H5)3Cl* + Cu* → Al(C2H5)2Cl* + Cu(C2H5)*", "face": "η₂-CuAl(001)", "about": "Part of a network of reactions for the thermal atomic layer deposition of CuAl on itself. The slab was cut from the crystal at rev-vdW-DF2's lattice (a = 12.064, b = 4.085, c = 6.914 Å), and is 11.3 Å thick, with its lowest 70% of atoms held and Al and Cu outermost. That cell is monoclinic, with β = 124.9°. In rev-vdW-DF2 it had the lowest surface energy of 43 endings of 6 low-index faces that aren't polar, each in its smallest cell, at chemical potentials midway between those of the film's equilibria with its two neighbouring solids. In rev-vdW-DF2's tests of this slab with Cl, CO and an adatom, a finer k-mesh than the energies' moved an energy of adsorption by up to 0.02 eV (1.6%), a wider cell (where the site was the same) by 0.01 eV (1.1%), and more held layers by 0.05 eV (3.6%), where the percentages are of those energies' mean size. The film is taken to be this form of the crystal, though it may grow in another, or be amorphous.", "method": "Plane-wave PAW DFT in our DFT code. rev-vdW-DF2 made the structures and vibrations, from starts that learned potentials proposed, and r²SCAN+rVV10, optB88-vdW and RPBE are single points on those structures. optB88-vdW is close kin to rev-vdW-DF2, so their agreement shows little, and RPBE has no dispersion, so it binds large fragments too weakly. A star marks what is adsorbed. Each fragment is alone in its cell on a clean face, where a film that grows is crowded and rough. Energies are electronic, with no zero-point energy unless they say so. The slab is Al60Cu55, with its lowest 80 atoms held, in a cell of 1.23 nm² by 32.5 Å, with a dipole correction. Its k-mesh is 2×2 shifted for structures and 3×3 shifted for energies, which are extrapolated from a Gaussian smearing of 0.2 eV. Each energy had a search for lower electronic states. rev-vdW-DF2's also tested for a magnet, and the other methods have spin only where it found one. Wavenumbers are with the slab held still, so by the reduced mass the stretch of a bond to one of its atoms is too low, by up to about half where that atom is much the lighter. Reactants and products are each at their lowest found, and apart, from runs that aren't among those timed here. Atoms count as bonded within 1.22 times the sum of their covalent radii plus 0.1 Å, and hollows of different stacking aren't told apart.", "search": "The learned potential PET-MAD began 18 scans and 40 guesses with the bonds half made, and refined the lowest. Another learned potential climbed from 32 copies of the lowest tops. DFT tried 2 of the lowest paths, and a lower one may exist. Moves between sites and conformers are taken to be faster than the step. One calculator jumped between all these structures, which is the likely cause of any warning on its trajectory's energy.", "known_errors": ["Against 15 barriers of small molecules on Ru, Rh, Ir and NiAl, derived from measurements (three are those of functionals that match molecular beams, one of them RPBE), the mean absolute error was 0.41 eV (46% of the mean size) in rev-vdW-DF2, 0.50 (55%) in r²SCAN+rVV10, 0.35 (39%) in optB88-vdW and 0.16 (18%) in RPBE. On average rev-vdW-DF2 put the 7 from the gas 0.56 eV (77%) too low, the 5 splittings on the surface 0.29 eV (31%) too low and the 3 recombinations 0.28 eV (22%) too high. In rev-vdW-DF2, 29 differences between them of over 0.2 eV (0.87 on average) were 58% off, and 86% had the right sign. So rev-vdW-DF2 missed our pass mark (0.2 eV and 25%, with differences under 50% off and 85% right in sign). RPBE met it. Trends between faces are barely tested. No measured case had a halogen, a precursor or a large ligand, or was on Mo or a silicide.", "In all 26 whole reactions that were checked against tabulated enthalpies (of metal halides, carbonyls and RuO₄), all four methods put the way from the gaseous precursor to the film too far uphill, by a mean 1.6 to 1.9 eV a molecule (47% to 57% of the mean size). Their spread doesn't show this error, and how it's shared among the steps is unknown.", "A random 162 steps were searched again on PET-MAD alone, about three times as hard and from another seed. In rev-vdW-DF2 its top was over 0.1 eV lower (about 14% of a typical barrier) in 24, and that much higher in 11. Only 10 of the lower ones were converged saddles that lead to the products, and those were at most 0.5 eV lower.", "As a test of the program alone, VASP made r²SCAN+rVV10 single points on the same structures for 1099 steps of smaller fragments without spin. Its barriers differed from our DFT code's by a mean 0.004 eV (0.6% of their mean size), and by at most 0.03."], "outcome": "The top is a saddle that was converged on DFT's forces, with a negative curvature along its mode. DFT relaxations from its two sides gave the structures before and after it. Those could stop at 0.05 eV/Å, so either may be a shelf and no true minimum. It's the highest point of a path of several stages, not all of which DFT followed.", "top_above_the_reactants_eV": {"r²SCAN+rVV10": 0.59, "optB88-vdW": 0.67, "RPBE": 0.54}, "reaction_energy_eV": {"rev-vdW-DF2": -0.78, "r²SCAN+rVV10": -1.06, "optB88-vdW": -0.64, "RPBE": -0.7, "range": "0.42 eV, 53% of their mean size (0.42 eV without RPBE)", "signs": "agree"}, "rates": {"about": "By transition-state theory, at kT/h over the highest in free energy of the top and the two sides, with no tunnelling, diffusion or count of equivalent paths. Where two fragments meet, a constant is per site, and is to be multiplied by both coverages. The adsorbate's atoms vibrate harmonically on a rigid slab, with imaginary modes and those under 50 cm⁻¹ raised to that, which understates the entropy of what is loosely bound.", "°C": [200, 300, 400], "forward": {"rev-vdW-DF2_zero_point_change_to_the_top_eV": -0.04, "rev-vdW-DF2_prefactor_over_the_top_at_300_°C_per_s": "8.0e+12", "log10_rate_constant_per_s": {"rev-vdW-DF2": [6.6, 7.8, 8.6], "r²SCAN+rVV10": [7.0, 8.1, 8.8], "optB88-vdW": [6.2, 7.4, 8.2], "RPBE": [7.5, 8.5, 9.2], "range": [1.3, 1.1, 1.0], "range_without_RPBE": [0.8, 0.7, 0.6]}}, "backward": {"rev-vdW-DF2_zero_point_change_to_the_top_eV": 0.0, "rev-vdW-DF2_prefactor_over_the_top_at_300_°C_per_s": "1.8e+13", "log10_rate_constant_per_s": {"rev-vdW-DF2": [-1.8, 0.9, 2.7], "r²SCAN+rVV10": [-4.3, -1.2, 0.9], "optB88-vdW": [-0.7, 1.7, 3.4], "RPBE": [0.0, 2.3, 3.9], "range": [4.3, 3.5, 3.0], "range_without_RPBE": [3.6, 2.9, 2.5]}}}, "in_rev-vdW-DF2": {"apart": {"Al(C2H5)3Cl*": "C to 1 Al; Cl to 1 Al", "Cu*": "Cu to 3 Al and 2 Cu", "Al(C2H5)2Cl*": "Al to 2 Al and 1 Cu; C to 1 Al; Cl to 1 Al", "Cu(C2H5)*": "Cu to 3 Al and 2 Cu; C to 1 Al"}, "along_the_path": {"before": {"eV_against_the_top_on_the_structures_mesh": -0.05, "parting_Al1–C2_Å": 2.53, "forming_C2–Cu24_Å": 2.01, "bonded": "Cl to 1 Al; Cu to 3 Al and 2 Cu"}, "top": {"eV_against_the_top_on_the_structures_mesh": 0.0, "parting_Al1–C2_Å": 3.03, "forming_C2–Cu24_Å": 1.97, "bonded": "Cl to 1 Al; Cu to 3 Al and 2 Cu"}, "after": {"eV_against_the_top_on_the_structures_mesh": -1.32, "parting_Al1–C2_Å": 4.23, "forming_C2–Cu24_Å": 2.14, "bonded": "Al to 1 Cu; C to 1 Al; Cl to 1 Al; Cu to 3 Al and 2 Cu"}}, "at_the_top": {"bonds_to_the_slab_Å": {"Cl23–Al(s)": [2.49], "Cu24–Al(s)": [2.46, 2.53, 2.55], "Cu24–Cu(s)": [2.49, 2.61]}, "own_bonds_Å": {"C2–C5": 1.52, "Al1–C9": 1.96, "C9–C12": 1.54, "Al1–C16": 1.96, "C16–C19": 1.54, "Al1–Cl23": 2.26, "C2–Cu24": 1.97}, "bader_charge_e": -0.92, "bader_charges_e": {"Al1": 2.21, "C2": -0.21, "C5": 0.04, "C9": -0.69, "C12": 0.03, "C16": -0.67, "C19": 0.03, "Cl23": -0.88, "Cu24": -0.41}, "work_function_eV": {"clean": 4.09, "with_it": 3.69}, "d_band_centre_of_the_bonded_atoms_when_clean_eV": -3.59, "largest_move_of_a_slab_atom_Å": 0.27, "wavenumbers_cm-1": "48i 35 44 47 51 65 80 86 90 95 106 111 118 125 134 145 164 205 224 234 236 249 304 330 456 516 576 596 611 654 843 881 901 905 936 941 980 989 1000 1086 1176 1181 1200 1212 1213 1348 1356 1358 1368 1386 1391 1423 1431 1440 1445 1448 1457 2664 2897 2902 2908 2910 2921 2927 2937 2947 2949 2962 2979 2981 2982 2994", "structure_Å": "Al1 0.00 0.00 3.77; C2 1.31 2.60 2.92; H3 0.57 2.97 3.66; H4 1.32 1.48 2.99; C5 2.72 3.08 3.25; H6 3.45 2.71 2.52; H7 3.05 2.75 4.25; H8 2.76 4.18 3.22; C9 -1.71 0.96 3.82; H10 -1.80 1.42 4.83; H11 -1.63 1.81 3.12; C12 -2.97 0.14 3.50; H13 -3.13 -0.68 4.21; H14 -2.89 -0.33 2.50; H15 -3.87 0.76 3.50; C16 1.48 -0.31 5.02; H17 1.61 0.60 5.63; H18 1.16 -1.10 5.72; C19 2.81 -0.70 4.35; H20 3.18 0.08 3.67; H21 3.61 -0.88 5.10; H22 2.71 -1.62 3.76; Cl23 -0.12 -1.83 2.45; Cu24 0.44 2.95 1.18; Al(s) 0.19 -1.25 0.05; Cu(s) 0.27 2.92 -1.30; Al(s) 1.48 4.95 0.05; Cu(s) -0.82 1.03 -0.06; Al(s) -1.84 3.33 0.10; Al(s) 1.65 1.16 -0.01"}}, "run_times": ["a search for a fragment's poses with the learned potential PET-MAD (138 atoms): 1,561 s on 16 vCPUs (AMD EPYC).", "a search for a step's saddles with the learned potential PET-MAD (139 atoms): 2,705 s on 16 vCPUs (Intel Xeon).", "rev-vdW-DF2 search for a saddle and its ends in our DFT code, with the learned potential PET-MAD choosing the steps (139 atoms): 3,413 s on 16 vCPUs (Intel Xeon).", "rev-vdW-DF2 relaxation of a slab in our DFT code (115 atoms): 109 s on 16 vCPUs (Intel Xeon).", "rev-vdW-DF2 single point on a slab in our DFT code, with a search for lower electronic states, 3 runs (115 to 139 atoms): 58 to 684 s each on 16 vCPUs (AMD EPYC, Intel Xeon).", "r²SCAN+rVV10 single point on a slab in our DFT code, with a search for lower electronic states, 2 runs (115 to 139 atoms): 219 to 227 s each on 16 vCPUs (AMD EPYC).", "optB88-vdW single point on a slab in our DFT code, with a search for lower electronic states, 2 runs (115 to 139 atoms): 67 to 115 s each on 16 vCPUs (AMD EPYC, Intel Xeon).", "RPBE single point on a slab in our DFT code, with a search for lower electronic states, 2 runs (115 to 139 atoms): 68 to 90 s each on 16 vCPUs (Intel Xeon).", "searches for saddles and their ends with a learned potential, and not DFT (139 atoms): 40 s on one shared H100.", "rev-vdW-DF2 force constants of an adsorbate by finite differences in our DFT code, 4 runs (139 atoms): 915 to 2,065 s each on 16 vCPUs (AMD EPYC, Intel Xeon)."]}